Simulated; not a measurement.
{"formula": "MnZr4(PO4)6", "space_group": "R-3", "property": "lattice thermal conductivity", "of": {"temperature_K": 300}, "method": {"name": "the phonons' Boltzmann equation with three-phonon, four-phonon and isotope scattering but none by spins, and wave-like tunnelling between branches, on forces from r²SCAN+U", "program": "The DFT code, phono3py 4.13 and FourPhonon 1.3, with our own scripts for the force constants", "known_error": "In our test of r²SCAN near 300 K on 7 crystals with such strongly damped phonons, it was typically a factor of 1.4 from the measured value, and mostly too low. None of those was a metal or a magnet, or held hydrogen."}, "notes": ["The crystal is taken as perfectly ordered, and any mixing of its elements on one kind of site, as in a solid solution, would usually lower the conductivity, and greatly if their masses differ widely.", "The conductivity is a mean over directions, for the perfect lattice as it is at 0 K, whether or not that survives to this temperature.", "The force constants were fitted to the forces in 48 randomly displaced supercells, with Born charges found by perturbation theory with PBEsol+U, on the crystal as relaxed in that, with a U of 3.9 eV on Mn.", "The forces are those of the ferromagnetic state that was calculated, at 0 K. Heat that the spins carry is left out, and so is their scattering of phonons. That scattering would lower the lattice's part, above all where the spins are disordered. In our test at 300 K, MnF₂, MnO and MnTe, and NiO and Fe₂O₃ with a U, came out at 0.7 to 1.4 times their measured conductivities, but Cr₂O₃ at 3.4 times.", "The strongest bonds set the cubic forces' share, which says little of a loosely held atom.", "The carriers' medians are weighted by the heat that each mode carries, and that of the free path needn't be the product of the other two. These medians follow whichever modes still carry the heat, so more scattering can raise them.", "Branches are counted from the lowest at each wavevector.", "The phonons' mesh has 225 wavevectors, and a listed mode's share of the heat is that of all its equivalent wavevectors together. The modes nearest Γ also stand for the longer waves that the mesh misses, so their shares, and those of the lowest frequencies, depend on the mesh. The four-phonon rates are sampled at random, so the lifetime and share of a mode that is scattered mostly that way can be far off.", "Tunnelling between branches is in the conductivity, and is left out of the shares of the heat and of the medians.", "An element's sites are numbered in the order in which the structure lists them.", "The heat capacity and the diffusivity too are the vibrations' alone.", "Wavevectors q are in the reciprocal axes of the conventional cell.", "The remaining notes are on the crystal's structure and ground state.", "In our tests on oxides of divalent Mn or Ni, the gap in r²SCAN with a U was mostly too narrow, by up to 1.8 eV.", "r²SCAN+U can choose the wrong magnetic order, or give one to a crystal that really has none."], "caution": "Some of these results are doubtful; see the notes after them.", "structure": {"cell": {"a": 8.902, "c": 21.799}, "sites": [["Mn", "3a", 0, 0, 0], ["Zr", "6c", 0, 0, 0.1472], ["Zr", "6c", 0, 0, 0.3667], ["P", "18f", 0.0135, 0.2956, 0.7456], ["O", "18f", 0.0166, 0.1983, 0.6891], ["O", "18f", 0.02, 0.2057, 0.416], ["O", "18f", 0.0181, 0.1999, 0.8039], ["O", "18f", 0.0301, 0.8434, 0.923]], "relaxed_in": "r²SCAN+U (U = 1.7 eV on Mn)", "starting_structure": "a calculated one from the Open Quantum Materials Database"}, "values": {"conductivity_W_per_m_K": 1.6, "conductivity_by_axis_W_per_m_K": {"a": 1.8, "b": 1.8, "c": 1.3}, "isotopically_pure_conductivity_W_per_m_K": 1.6, "conductivity_in_100_nm_grains_W_per_m_K": 1.4, "conductivity_by_axis_within_one_100_nm_grain_W_per_m_K": {"a": 1.5, "b": 1.5, "c": 1.1}, "frequency_below_which_heat_is_carried_in_100_nm_grains_cm-1": {"50%": 63, "90%": 258}, "percent_of_heat_by_the_lowest_three_branches_in_100_nm_grains": 58, "lattice_thermal_diffusivity_mm2_per_s": 0.86, "isochoric_heat_capacity_MJ_per_m3_K": 1.91, "heat_carriers": {"median_free_path_nm": 18, "median_speed_km_per_s": 3.1, "median_lifetime_ps": 3.3, "percent_of_heat_capacity_that_carries_half_the_heat": 0.4}, "frequency_below_which_heat_is_carried_cm-1": {"50%": 51, "90%": 210}, "percent_of_heat_by_frequency_cm-1": {"0 to 50": 49, "50 to 100": 23, "100 to 150": 13, "150 to 200": 4, "200 to 250": 3, "250 to 300": 2, "300 to 350": 2, "over 350": 4}, "percent_of_heat_by_branch": {"1": 18, "2": 34, "3": 14, "4": 2, "5": 1, "6": 0, "7 to 105": 29}, "modes_that_carry_the_most_heat": [{"branch": 2, "at": "q = (1/5, 0, 0)", "equivalent_wavevectors": 6, "frequency_cm-1": 33, "speed_km_per_s": 3.8, "lifetime_ps": 25, "percent_of_heat": 15.9}, {"branch": 2, "at": "q = (0, 1/5, 1/3)", "equivalent_wavevectors": 6, "frequency_cm-1": 35, "speed_km_per_s": 3.3, "lifetime_ps": 15, "percent_of_heat": 5.7}, {"branch": 3, "at": "q = (1/5, 0, 0)", "equivalent_wavevectors": 6, "frequency_cm-1": 63, "speed_km_per_s": 6.3, "lifetime_ps": 3.3, "percent_of_heat": 5.6}, {"branch": 2, "at": "q = (1/5, 0, 1/3)", "equivalent_wavevectors": 6, "frequency_cm-1": 39, "speed_km_per_s": 3.7, "lifetime_ps": 8.3, "percent_of_heat": 3.9}, {"branch": 1, "at": "q = (0, 1/5, 1/3)", "equivalent_wavevectors": 6, "frequency_cm-1": 33, "speed_km_per_s": 3.1, "lifetime_ps": 10, "percent_of_heat": 3.4}, {"branch": 1, "at": "q = (1/5, 0, 1/3)", "equivalent_wavevectors": 6, "frequency_cm-1": 35, "speed_km_per_s": 3.2, "lifetime_ps": 8.0, "percent_of_heat": 2.9}, {"branch": 1, "at": "q = (1/5, 0, 0)", "equivalent_wavevectors": 6, "frequency_cm-1": 28, "speed_km_per_s": 2.9, "lifetime_ps": 6.9, "percent_of_heat": 2.6}, {"branch": 3, "at": "q = (0, 0, 1/3)", "equivalent_wavevectors": 2, "frequency_cm-1": 29, "speed_km_per_s": 5.6, "lifetime_ps": 11, "percent_of_heat": 2.5}], "heat_capacity_weighted_anharmonic_linewidth_percent_of_frequency": 4.1, "cubic_forces_at_classical_thermal_displacements_percent_of_harmonic": 13, "four_phonon_percent_of_heat_carrying_phonons_scattering": 21, "tunnelling_percent_of_conductivity": 35}, "ground_state": {"method": "r²SCAN+U", "program": "dft", "energy_above_hull_meV_per_atom": 2, "magnetic_order": "ferromagnetic", "kind_of_order_is_decided_in_this_method": false}, "notes_on_the_results": {"notes": ["The conductivity would be 22% higher without four-phonon scattering, and unchanged in the relaxation-time approximation.", "Our own correction for the longest sound waves, which phono3py's mesh samples poorly, gives 12% of the conductivity.", "The grains' walls are taken to scatter every phonon. The conductivity in grains includes 0.57 W/(m K) of tunnelling, which was calculated again with the walls' scattering added to the modes' widths. The values by axis within one grain include tunnelling.", "Tunnelling isn't calculated again for the mean values without four-phonon scattering and with one isotope of each element, but is held at 0.57 W/(m K).", "By the fitted force constants, the lowest optical mode at Γ is 79 cm⁻¹, with 81% of its kinetic energy on O (41% on O1 and 27% on O3) and 16% on Zr (10% on Zr2); and the lowest mode of the waves that double the cell, at q = (1/2, 0, 1/2), is 47 cm⁻¹, with 52% of its kinetic energy on O (16% on O3 and 13% on O4), 26% on Zr (20% on Zr2) and 17% on P. A mode can be low because its atoms are heavy, so these shares needn't show which atom is held most loosely.", "At 300 K its phonons are strongly damped. Heat then also shifts their frequencies, which is left out, and can change the value by a third or more.", "A separate calculation of its harmonic spectrum, by frozen waves, found no imaginary mode at its own wavevectors.", "The remaining notes are on the crystal's structure and ground state.", "The magnetic order is undecided, since the lowest states are too close to rank with confidence. The spins lie 8.9 Å or more apart and hardly couple, so they would be paramagnetic at all but the lowest temperatures.", "The gap depends on the order: in r²SCAN+U and on the same k-points, another state, with opposed spins and no net moment, has a gap that is 0.06 eV wider."]}, "run_times": {"this_property": ["Drawing of randomly displaced supercells: 4 s on 4 vCPUs (AMD EPYC).", "r²SCAN+U single point, 52 runs (spin-polarised): from 14 s (105 atoms, 2 k-points) to 77 s (175 atoms, 4 k-points) on 16 vCPUs (AMD EPYC), summing to 34 min.", "PBEsol+U single point (35 atoms, 3×3×3 k-mesh, spin-polarised): 20 s on 4 vCPUs (AMD EPYC).", "PBEsol+U single point (35 atoms, 98 k-points, spin-polarised): 15 s on 16 vCPUs (AMD EPYC).", "PBEsol+U relaxation (35 atoms, 3×3×3 k-mesh, spin-polarised, 6 steps): 17 s on 16 vCPUs (AMD EPYC).", "PBEsol+U single point with band energies, 2 runs (35 atoms, 98 k-points, spin-polarised): 27 s (bands at 14 k-points) and 32 s (bands at 43 k-points) on 16 vCPUs (AMD EPYC).", "PBEsol+U DFPT permittivity and Born charges with their ground state (35 atoms, 3×3×3 k-mesh, further k-points of its own for the field's response, spin-polarised): 52 s on 16 vCPUs (AMD EPYC).", "phono3py and FourPhonon, phonon Boltzmann transport with three-phonon scattering and randomly sampled four-phonon processes, after a fit of force constants to given forces (35 atoms, 225 three-phonon q-points): 11 min on 16 vCPUs (Intel Xeon).", "Together these used 12 vCPU-hours."]}}